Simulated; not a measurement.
{"material": "amorphous SiO₂/largely crystalline HfO₂ with an oxide layer of 75% Dy and 25% Cs", "family": "dipole layers between amorphous silica and largely crystalline hafnia", "design": {"dopant": "Dy", "codopant": "Cs", "share": 25}, "added_cations_1e14_per_cm2": {"Cs": 1.81, "Dy": 5.44}, "method": "Learned potentials made this structure. NEP89 quenched the two films, and PET-MAD relaxed them, and then, with every mass set to 25 u, melted the middle of the stack at 5000 K, held it at 3200 K for 4.5 ps, cooled it to 1400 K in 9 ps and then to 100 K, and relaxed it. r²SCAN in our DFT code at 500 eV (PAW, Γ point, dipole correction) then relaxed it for up to 12 steps, towards 0.12 eV/Å. Atoms tagged 0 stayed where the potentials put them, and those tagged 2 moved as one body. The undoped stacks' and crystalline oxides' values were calculated beforehand in our DFT code, with the same PAW files. A threshold shift is the vacuum step of a blank, which is the same stack with a layer of HfO₂, less this stack's. The learned potential is poor for open 4f shells, so it melted Y in place of Dy, and only the DFT relaxation tells the two apart. There Dy is trivalent, with its 4f electrons held in the core, so their levels are left out of the gap.", "check_against_measurements": "This method missed its check: for six elements, differences between mean shifts were 0.32 V off, where 0.25 was allowed and predicting no change gives 0.44. That supports a large change's direction, and not its size. The other quantities are unchecked. No measured shift was compared for Cs. Measured with Dy alone, in other stacks: about −0.25 V from a 1 nm cap, of which an unknown share reached the interface (Van Elshocht et al., Journal of Vacuum Science and Technology B 27, 209, 2009).", "limits": "There is no silicon channel, gate metal or fixed charge, and the layer was put at the interface by hand. The potentials have no explicit long-range electrostatics. PET-MAD's energies favour large dipoles more than r²SCAN's do, so it probably exaggerates differences between layers. The slab's free faces can set its gap. The melt's height is fixed by an assumed volume for each oxide, which the added thickness mostly repeats.", "note": "This is one small glass. Its step scatters from glass to glass by 0.6 to 1.2 V, depending on the layer, so only the mean of many is a prediction. A state's shares are as our DFT code divides it among the atoms, and another division would give other shares.", "caution": "Some of these results are doubtful; see the notes after them.", "zero_of_the_shifts": "The blank only adds HfO₂ to HfO₂, which should shift nothing, yet its vacuum step lies 0.26 ± 0.05 V from that of the stack with no layer, for an unknown cause. So the zero of these shifts is unsure by about that much, and those from the blank were mostly more negative than the measured ones.", "threshold_shift_of_all_cells_V": {"mean": -0.76, "standard_error": 0.079, "cells": 125, "mean_from_the_stack_with_no_layer": -0.489}, "r2SCAN": {"vacuum_step_hafnia_less_silica_eV": -0.554, "slab_gap_eV": 3.931, "highest_filled_state_shares": {"O": 0.95, "Si": 0.0, "Hf": 0.05, "Dy": 0.0, "Cs": 0.0}, "lowest_empty_state_shares": {"O": 0.44, "Si": 0.0, "Hf": 0.17, "Dy": 0.38, "Cs": 0.01}, "threshold_shift_V": -1.276, "largest_force_left_eV_per_angstrom": 0.469, "dopants": {"Cs": {"effective_coordination_number": 8.08, "oxygen_bond_angstrom": 3.157, "share_of_its_oxygens_on_Si": 0.67, "share_of_its_oxygens_on_Hf": 0.5}, "Dy": {"effective_coordination_number": 4.84, "oxygen_bond_angstrom": 2.254, "share_of_its_oxygens_on_Si": 0.47, "share_of_its_oxygens_on_Hf": 0.7}}, "Si_O_Si_bridges": 40, "oxygens_on_one_Si": 16, "O_O_bonds": 0}, "structure_from_the_learned_potentials": {"cell_angstrom": [10.5, 10.5, 29.0], "elements": "O O Si O O Si O O O O Si Si O Si O O Si Si Si O Si O O O Si Si O O O O Si Si O O O O Si O O O O O Si O Si Si O Si O O O O Si O O O O O O O O Si O Si Si Si O O Si O O O O O Hf O O O O O O Hf Hf Hf Hf O Hf Hf O O O O O O O Hf O Hf O O O O O O Hf O Hf Hf O O Hf O Hf O O O O O Hf Hf Hf O O Hf O O O Hf O O O Hf Hf O O Hf O O O O Hf Hf O O Dy O Dy O Dy Dy Cs Dy O O O O Dy O O O Cs O", "tags": "100111001101111001110010100101000110100000010100001100010110011111110101211221212111122111112222212112211222112221221111111122221112212212112222111111111111111111", "positions_angstrom": [[8.934, 6.889, 12.704], [4.109, 6.675, 7.159], [1.584, 4.051, 7.682], [2.64, 4.757, 15.367], [5.845, 3.137, 13.16], [1.028, 4.244, 10.837], [2.352, 7.379, 5.406], [8.678, 5.124, 7.299], [2.365, 4.489, 11.713], [8.293, 3.719, 9.261], [1.629, 8.667, 6.126], [9.481, 7.049, 14.216], [9.457, 7.642, 10.228], [1.35, 9.421, 9.11], [6.012, 1.195, 11.611], [1.655, 8.47, 7.753], [7.398, 9.168, 8.215], [9.318, 9.266, 10.277], [4.273, 9.785, 14.241], [7.439, 9.477, 16.795], [3.836, 0.393, 5.984], [2.869, 3.189, 7.214], [8.808, 7.578, 17.876], [0.127, 3.354, 7.518], [7.892, 7.91, 16.536], [7.943, 5.652, 5.935], [7.91, 9.407, 5.115], [10.28, 9.814, 9.086], [6.96, 10.434, 7.295], [1.744, 8.83, 10.566], [5.672, 6.67, 7.579], [6.789, 10.482, 5.674], [5.194, 10.15, 5.434], [2.055, 0.394, 9.107], [4.485, 10.235, 10.059], [5.534, 3.272, 6.34], [9.128, 6.4, 11.163], [0.074, 8.82, 5.638], [6.182, 8.06, 8.275], [6.534, 6.389, 6.248], [7.602, 4.289, 5.063], [2.514, 9.981, 5.732], [3.943, 3.288, 5.985], [3.88, 2.3, 9.697], [9.007, 8.393, 5.841], [4.698, 0.184, 11.614], [3.984, 0.674, 7.59], [2.973, 6.073, 6.153], [8.116, 2.613, 6.966], [3.692, 1.853, 5.23], [8.385, 2.569, 12.28], [1.583, 4.31, 9.298], [9.042, 3.619, 7.814], [3.614, 4.779, 5.331], [7.008, 1.477, 5.03], [0.606, 7.313, 14.273], [8.846, 6.849, 5.288], [0.36, 2.789, 11.271], [0.666, 6.419, 16.697], [8.65, 8.45, 7.439], [5.913, 5.393, 8.547], [3.612, 0.838, 9.127], [9.731, 9.823, 11.703], [10.041, 2.55, 12.703], [6.806, 2.606, 11.962], [7.027, 4.696, 9.679], [7.671, 5.846, 10.621], [10.329, 5.333, 11.03], [7.038, 2.917, 5.8], [7.799, 9.594, 9.718], [1.665, 5.462, 6.904], [3.285, 0.947, 12.028], [0.368, 6.043, 23.964], [9.2, 5.649, 15.001], [10.361, 3.056, 18.479], [8.009, 7.784, 21.955], [5.288, 0.789, 22.15], [5.501, 8.252, 18.585], [8.053, 2.532, 23.909], [1.018, 4.837, 19.116], [0.363, 2.543, 23.969], [10.475, 6.558, 18.669], [7.732, 4.49, 19.86], [5.33, 9.848, 17.398], [0.611, 4.791, 15.257], [0.361, 9.546, 23.97], [6.761, 4.283, 23.536], [3.487, 7.862, 19.177], [6.53, 5.929, 20.047], [0.082, 3.368, 16.46], [5.108, 1.536, 16.911], [5.025, 9.153, 15.501], [8.009, 4.281, 21.951], [8.053, 9.529, 23.915], [5.288, 4.288, 22.147], [1.511, 7.794, 23.541], [0.038, 0.791, 22.153], [8.131, 0.935, 19.803], [2.758, 7.8, 21.954], [0.46, 9.594, 16.272], [3.977, 2.456, 20.192], [8.008, 0.78, 21.957], [5.288, 7.792, 22.149], [3.849, 4.04, 18.052], [4.072, 5.29, 16.545], [0.036, 7.793, 22.154], [4.173, 2.539, 22.436], [6.759, 7.784, 23.54], [1.448, 7.868, 18.965], [5.546, 4.232, 15.633], [1.509, 0.793, 23.544], [8.058, 6.028, 23.91], [9.424, 2.538, 22.438], [1.642, 2.359, 19.014], [5.612, 2.537, 23.964], [2.804, 9.545, 23.914], [3.878, 9.433, 20.39], [6.599, 3.947, 18.1], [2.769, 4.206, 19.786], [5.788, 2.293, 15.119], [1.615, 8.102, 15.954], [7.677, 2.071, 15.466], [9.056, 4.675, 18.202], [5.467, 2.477, 18.73], [2.759, 4.292, 21.951], [2.809, 6.044, 23.905], [2.806, 2.547, 23.912], [9.426, 6.038, 22.438], [9.273, 1.298, 18.032], [4.833, 9.44, 12.683], [3.35, 7.131, 17.018], [9.422, 9.54, 22.441], [6.758, 0.784, 23.541], [3.372, 9.912, 17.939], [5.615, 6.037, 23.961], [4.176, 6.04, 22.432], [3.635, 6.019, 20.086], [0.038, 4.288, 22.153], [9.388, 2.62, 20.262], [6.36, 0.524, 18.859], [1.514, 4.291, 23.539], [4.172, 9.541, 22.439], [5.611, 9.537, 23.967], [2.759, 0.798, 21.957], [3.92, 3.056, 11.622], [6.88, 6.675, 16.376], [9.082, 0.346, 16.075], [6.253, 3.67, 10.744], [7.721, 4.643, 16.365], [2.608, 0.55, 19.75], [2.215, 1.498, 15.933], [1.255, 10.108, 12.365], [4.568, 0.893, 14.332], [9.244, 6.157, 20.29], [0.008, 3.794, 13.634], [6.836, 2.607, 20.194], [7.421, 7.824, 19.804], [0.027, 1.196, 13.453], [8.83, 9.629, 20.251], [8.722, 8.197, 15.104], [3.997, 7.118, 10.715], [2.675, 9.315, 14.296]]}, "structure_after_r2SCAN": {"cell_angstrom": [10.5, 10.5, 29.0], "elements": "O O Si O O Si O O O O Si Si O Si O O Si Si Si O Si O O O Si Si O O O O Si Si O O O O Si O O O O O Si O Si Si O Si O O O O Si O O O O O O O O Si O Si Si Si O O Si O O O O O Hf O O O O O O Hf Hf Hf Hf O Hf Hf O O O O O O O Hf O Hf O O O O O O Hf O Hf Hf O O Hf O Hf O O O O O Hf Hf Hf O O Hf O O O Hf O O O Hf Hf O O Hf O O O O Hf Hf O O Dy O Dy O Dy Dy Cs Dy O O O O Dy O O O Cs O", "tags": "100111001101111001110010100101000110100000010100001100010110011111110101211221212111122111112222212112211222112221221111111122221112212212112222111111111111111111", "positions_angstrom": [[8.83, 7.124, 12.474], [4.109, 6.675, 7.159], [1.584, 4.051, 7.682], [2.706, 5.188, 15.022], [5.682, 3.189, 12.911], [0.926, 4.275, 10.812], [2.352, 7.379, 5.406], [8.678, 5.124, 7.299], [2.215, 4.536, 11.752], [8.309, 3.731, 9.257], [1.629, 8.667, 6.126], [9.491, 7.57, 13.891], [9.428, 7.689, 10.045], [1.297, 9.461, 9.09], [6.004, 1.154, 11.475], [1.655, 8.47, 7.753], [7.398, 9.168, 8.215], [9.277, 9.307, 10.218], [4.337, 9.857, 14.123], [7.328, 9.831, 16.485], [3.836, 0.393, 5.984], [2.869, 3.189, 7.214], [8.752, 7.928, 17.41], [0.127, 3.354, 7.518], [7.759, 8.274, 16.128], [7.943, 5.652, 5.935], [7.91, 9.407, 5.115], [10.234, 9.88, 9.04], [6.96, 10.434, 7.295], [1.65, 8.9, 10.574], [5.672, 6.67, 7.579], [6.789, 10.482, 5.674], [5.194, 10.15, 5.434], [1.983, 0.428, 9.01], [4.362, 10.246, 10.018], [5.534, 3.272, 6.34], [9.069, 6.484, 11.016], [0.074, 8.82, 5.638], [6.182, 8.06, 8.275], [6.534, 6.389, 6.248], [7.602, 4.289, 5.063], [2.514, 9.981, 5.732], [3.943, 3.288, 5.985], [3.804, 2.322, 9.636], [9.007, 8.393, 5.841], [4.626, 0.233, 11.547], [3.984, 0.674, 7.59], [2.973, 6.073, 6.153], [8.116, 2.613, 6.966], [3.692, 1.853, 5.23], [8.26, 2.63, 12.156], [1.577, 4.314, 9.3], [9.042, 3.619, 7.814], [3.614, 4.779, 5.331], [7.008, 1.477, 5.03], [0.509, 8.128, 13.814], [8.846, 6.849, 5.288], [0.241, 2.82, 11.215], [0.768, 6.878, 16.233], [8.65, 8.45, 7.439], [5.913, 5.393, 8.547], [3.532, 0.856, 9.093], [9.621, 9.848, 11.662], [9.881, 2.651, 12.635], [6.7, 2.602, 11.779], [7.018, 4.694, 9.624], [7.624, 5.868, 10.551], [10.267, 5.41, 10.929], [7.038, 2.917, 5.8], [7.753, 9.633, 9.705], [1.665, 5.462, 6.904], [3.273, 1.05, 12.03], [0.257, 6.46, 23.482], [9.35, 6.16, 14.718], [10.325, 3.431, 18.032], [7.897, 8.202, 21.474], [5.177, 1.206, 21.669], [5.44, 8.67, 18.315], [7.942, 2.95, 23.428], [0.966, 5.233, 18.718], [0.252, 2.96, 23.488], [10.402, 6.886, 18.155], [7.698, 4.873, 19.363], [5.268, 10.182, 17.064], [0.685, 5.185, 14.872], [0.25, 9.963, 23.489], [6.649, 4.701, 23.055], [3.456, 8.192, 18.832], [6.486, 6.3, 19.485], [0.203, 3.812, 16.087], [4.949, 1.849, 16.64], [5.1, 9.131, 15.315], [7.897, 4.699, 21.47], [7.941, 9.946, 23.434], [5.176, 4.706, 21.665], [1.399, 8.212, 23.06], [-0.073, 1.208, 21.672], [8.09, 1.34, 19.326], [2.647, 8.217, 21.473], [0.431, 10.121, 16.067], [3.861, 2.818, 19.756], [7.897, 1.198, 21.476], [5.176, 8.209, 21.667], [3.921, 4.457, 17.673], [4.212, 5.68, 16.152], [-0.076, 8.211, 21.673], [4.061, 2.957, 21.954], [6.648, 8.202, 23.058], [1.394, 8.291, 18.344], [5.595, 4.528, 15.208], [1.397, 1.211, 23.063], [7.946, 6.446, 23.428], [9.312, 2.955, 21.957], [1.627, 2.768, 18.489], [5.5, 2.954, 23.482], [2.693, 9.962, 23.433], [3.777, 9.916, 19.884], [6.667, 4.202, 17.612], [2.723, 4.584, 19.322], [5.785, 2.56, 14.892], [1.76, 8.714, 16.098], [7.672, 2.449, 15.145], [9.063, 5.096, 17.702], [5.42, 2.865, 18.373], [2.648, 4.709, 21.469], [2.698, 6.461, 23.424], [2.695, 2.964, 23.431], [9.314, 6.455, 21.956], [9.226, 1.722, 17.576], [4.754, 9.442, 12.558], [3.454, 7.383, 16.868], [9.31, 9.958, 21.96], [6.646, 1.201, 23.06], [3.165, 10.04, 17.328], [5.504, 6.455, 23.479], [4.065, 6.458, 21.951], [3.594, 6.386, 19.726], [-0.074, 4.706, 21.671], [9.318, 3.058, 19.797], [6.304, 0.904, 18.49], [1.402, 4.708, 23.058], [4.06, 9.958, 21.958], [5.499, 9.954, 23.486], [2.647, 1.215, 21.476], [3.8, 3.125, 11.526], [6.819, 6.976, 15.961], [9.082, 0.642, 15.607], [6.183, 3.644, 10.569], [7.755, 4.961, 15.864], [2.403, 0.91, 19.288], [2.225, 1.926, 15.344], [1.068, 9.944, 12.503], [4.789, 0.918, 14.207], [9.173, 6.577, 19.801], [-0.178, 3.977, 13.459], [6.768, 3.016, 19.812], [7.422, 8.21, 19.333], [-0.247, 1.309, 13.503], [8.822, 10.053, 19.783], [8.595, 8.661, 14.734], [3.862, 7.109, 10.678], [2.726, 9.55, 14.315]]}, "notes_on_the_results": {"known_limit": "Where our DFT code holds a lanthanide's 4f shell in the core, it uses pslibrary's PAW files with an added f projector. That projector was set by agreement with VASP, so a repeat in VASP isn't wholly independent. "}, "run_times": ["melt and quench of 2 cells with the learned potential PET-MAD, 64 runs (162 atoms): 1,912 to 5,877 s each on 4 vCPUs (AMD EPYC, Intel Xeon).", "r²SCAN relaxation in our DFT code, 126 runs (162 atoms): 134 to 1,678 s each on 16 vCPUs (AMD EPYC, Intel Xeon).", "HSE06 single point in our DFT code, 4 runs (162 atoms): 499 to 772 s each on 16 vCPUs (AMD EPYC)."]}